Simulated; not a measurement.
{"formula": "Ta2O5", "space_group": "Pbam", "property": "lattice thermal conductivity", "of": {"temperature_K": 300}, "method": {"name": "the phonons' Boltzmann equation by relaxation times, with three-phonon and isotope scattering, and wave-like tunnelling between branches, on forces from r²SCAN", "program": "The DFT code and phono3py 4.13, with our own scripts for the force constants", "known_error": "In our tests near 300 K, some in PBEsol, crystals that were too anharmonic for this method or had imaginary modes came out at 0.3 to 4 times the measured value."}, "notes": ["Wavevectors q are in the reciprocal axes of the conventional cell.", "The values leave out spin–orbit coupling.", "The remaining notes are on the crystal's structure and ground state.", "In a wide-gap oxide of Ti, V, Nb, Ta, Mo or W, the gap in r²SCAN is typically 0 to 15% below the measured edge of absorption, by our tests."], "caution": "Some of these results are doubtful; see the notes after them.", "values": {"conductivity_W_per_m_K": null}, "structure": {"cell": {"a": 5.604, "b": 12.122, "c": 3.564}, "sites": [["Ta", "4g", 0.1473, 0.1424, 0], ["O", "2a", 0, 0, 0], ["O", "4g", 0.1173, 0.7718, 0], ["O", "4h", 0.2363, 0.6179, 0.5]], "relaxed_in": "r²SCAN", "starting_structure": "a calculated one from the Alexandria database"}, "ground_state": {"method": "r²SCAN", "program": "dft", "energy_above_hull_meV_per_atom": 114, "magnetic_order": "none"}, "notes_on_the_results": {"notes": ["The conductivity isn't settled, since the fitted force constants give imaginary phonons, among them one of 4i cm⁻¹ at q = (1/3, 1/3, 0) (in the Brillouin zone of Pbam), with 76% of its kinetic energy on Ta and 24% on O, which may be the fit's error or a real instability.", "With the imaginary modes simply left out, phono3py gives 3.6 W/(m K) at 300 K, as a mean over directions, with principal values from 2.3 to 4.7. That is by relaxation times and tunnelling, and without four-phonon scattering. It may be far off, and counts as no value. In our test in DFT, five real crystals with modes of up to 110i cm⁻¹ came out at 0.3 to 1.9 times their measured conductivities.", "In its harmonic spectrum, by frozen waves, a mode at Γ or on the zone's boundary is too soft, beside the calculation's noise, to be sure of its frequency or that it's real.", "The remaining notes are on the crystal's structure and ground state.", "The crystal lies 114 meV per atom above another structure of this formula, one built by analogy with a form of Nb₂O₅, in space group C2/c.", "Another structure of this formula, one from the Materials Project in space group C2/m, lies 101 meV per atom below the crystal."]}, "run_times": {"this_property": ["Drawing of randomly displaced supercells: 1 s on 4 vCPUs (AMD EPYC).", "r²SCAN single point, 76 runs: from 15 s (56 atoms, 2 k-points) to 34 s (56 atoms, 4 k-points) on 4 vCPUs (AMD EPYC), summing to 29 min.", "r²SCAN single point, 28 runs: from 9 s (70 atoms, 3 k-points) to 20 s (70 atoms, 2×2×2 k-mesh) on 16 vCPUs (AMD EPYC), summing to 5.9 min.", "r²SCAN DFPT permittivity and Born charges with their ground state (14 atoms, 48 k-points, further k-points of its own for the field's response): 11 s on 16 vCPUs (AMD EPYC).", "phono3py, harmonic phonons, after a fit of force constants to given forces (14 atoms, 585 q-points): 57 s on 16 vCPUs (Intel Xeon).", "phono3py, phonon Boltzmann transport by relaxation times with three-phonon scattering, after a fit of force constants to given forces (14 atoms, 585 q-points): 2.5 min on 16 vCPUs (Intel Xeon).", "Together these used 4.5 vCPU-hours."]}}